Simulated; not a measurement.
{"formula": "YbB2", "space_group": "P6/mmm", "property": "surface energy and work function", "of": {"face": "(0 0 0 1)", "terminations": ["2 B, with Yb at 1.91 Å beneath it as cut", "Yb, with 2 B at 1.91 Å beneath it as cut"]}, "method": {"name": "r²SCAN on a slab", "program": "dft", "known_error": "In our r²SCAN tests on four faces of Fe and Ni, work functions were 0.25 to 1.0 eV too low, and Fe's mean surface energy matched measurement; other magnets' are untested."}, "notes": ["Its f electrons can settle in other orbitals than the crystal's, which isn't checked directly. In our tests that moved a metal's surface energy by about 0.1 J/m², and made an oxide's far too high.", "The surface stress is rough: in our test on one face of a metal, it went from 0.8 to 1.9 N/m with the mesh and the thickness.", "The moments are sizes, for each element's outermost atoms, however deep those lie. Each is within a sphere whose radius is about 0.4 of its atom's shortest bond, so a change in that bond at the face changes the value by that alone.", "The cut breaks 66.1 Yb–B (2.67 Å) bonds per nm², for the two new faces together.", "The slab's two sides differ, so its energy and stress are their means, and any pair of numbers is in the order of the terminations.", "The slab is bare and stoichiometric. A learned potential (PET-OMat) chose its cut and starting positions, from which r²SCAN relaxed it, with its middle held. A reconstruction may have been missed, and no other thickness was tried.", "The values leave out spin–orbit coupling.", "The remaining notes are on the crystal's structure and ground state.", "r²SCAN binds trivalent Yb too weakly, by about 0.6 eV for each Yb atom beyond its usual error, and divalent YbCl₂ by 0.4, in our tests against measurement. It also puts Yb's filled 4f levels too high, which narrows the gap of a compound of divalent Yb or closes it."], "caution": "Some of these results are doubtful; see the notes after them.", "values": {"mean_surface_energy_J_per_m2": 2.77, "work_function_eV": [5.66, 3.81], "mean_tensile_surface_stress_averaged_over_directions_N_per_m": 1.8, "outer_atoms_move_out_from_slab_middle_A": [{"B": -0.12}, {"Yb": -0.04}], "moment_within_spheres_of_topmost_atoms_μB": [{"Yb": 0.46}, {"Yb": 0.25}], "their_moment_within_spheres_in_the_crystal_μB": [{"Yb": 0.39}, {"Yb": 0.39}]}, "structure": {"cell": {"a": 3.237, "c": 3.822}, "sites": [["Yb", "1a", 0, 0, 0], ["B", "2d", "1/3", "2/3", 0.5]], "relaxed_in": "r²SCAN", "starting_structure": "a measured one from the Crystallography Open Database", "slab": {"atoms": 18, "thickness_A": 11.5, "surface_cell": {"a": 3.24, "b": 5.61, "gamma": 90.0}}}, "ground_state": {"method": "r²SCAN", "program": "dft", "energy_above_hull_meV_per_atom": 16, "magnetic_order": "antiferromagnetic", "kind_of_order_is_decided_in_this_method": false}, "notes_on_the_results": {"notes": ["Those differ slightly, which adds to the error of any difference between the runs, and can by itself fail a check.", "The slab was started in the crystal's magnetic order, and no other was tried, but the spins of some Yb atoms near a face turned over.", "Another cut of this face gives 2.48 J/m².", "The remaining notes are on the crystal's structure and ground state.", "The magnetic order is undecided, since the lowest states are too close to rank with confidence. DFT often gives a metal weak moments that the real one lacks, so this one's may not be real.", "Spin–orbit coupling takes the ground state's density of states at the Fermi level from 1.57 to 2.02 per eV per atom. So large a change may come from a sharp peak, and is then unreliable.", "Spin–orbit coupling takes the ground state's largest spin moment from 0.38 to 0.20 μB."]}, "run_times": {"this_property": ["The learned potential PET-OMat, first guess at the structure, which DFT may not use (6 atoms): 8 s on 4 vCPUs (AMD EPYC).", "The learned potential PET-OMat, screening and relaxations of candidate slabs, 3 runs (at most 96 atoms): from 22 s (1 face) to 99 s (12 faces) on 16 vCPUs (AMD EPYC), summing to 2.4 min.", "r²SCAN relaxation in a fixed cell, 3 runs (spin-polarised, cell with vacuum): from 73 s (24 atoms, 60 k-points, 5 steps) to 6.9 min (36 atoms, 48 k-points, 5 steps) on 16 vCPUs (Intel Xeon), summing to 11 min.", "r²SCAN single point, 4 runs (spin-polarised): from 54 s (6 atoms, 2,871 k-points) to 8.5 min (36 atoms, 85 k-points, cell with vacuum) on 16 vCPUs (Intel Xeon), summing to 14 min.", "r²SCAN relaxation in a fixed cell, with its SCF unconverged, 2 runs (spin-polarised, cell with vacuum): 3.5 min (12 atoms, 120 k-points) and 19 min (18 atoms, 84 k-points, 3 steps) on 16 vCPUs (Intel Xeon).", "r²SCAN relaxation in a fixed cell, 2 runs (spin-polarised, cell with vacuum): 22 min (18 atoms, 84 k-points, 4 steps) and 22 min (12 atoms, 120 k-points, 5 steps) on 16 vCPUs (Intel Xeon).", "r²SCAN single point, 6 runs (spin-polarised): from 68 s (6 atoms, 2,890 k-points) to 22 min (18 atoms, 170 k-points, cell with vacuum) on 16 vCPUs (Intel Xeon), summing to 44 min.", "Together these used 37 vCPU-hours.", "These runs were for 5 cuts of its faces together."]}}